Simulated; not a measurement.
{"material": "amorphous Sb₃₁Ge₂₈Te₂₆Se₁₅", "family": "selector and phase-change alloys", "design": {"base": "Sb", "second": "Ge", "second_percent": 28, "third": "Te", "third_percent": 26, "fourth": "Se", "fourth_percent": 15}, "nominal_atomic_percent": {"Ge": 28.0, "Sb": 31.0, "Se": 15.0, "Te": 26.0}, "method": "One cell of this glass, which learned potentials quenched from the melt and DFT then relaxed. One cell's values scatter about the glass's. The melts were cooled under a load, which was chosen to bring six trial glasses near their measured densities. So fast a quench leaves more disorder than a real glass has, and the composition may really crystallise or unmix. VASP then calculated the cells in r²SCAN+rVV10 at one k-point, without spin. A cell counts as relaxed if no force is over 0.15 eV/Å. A learned potential proposes how the ions follow a strain or a field, and directions in which it slides are pinned. That can leave one cell's modulus a fifth too high. The moduli are Voigt's averages, an upper bound. Neighbours are counted within 0.4 Å of the sum of their covalent radii but not across four-membered rings, and their means are over the atoms. The mean bond length averages each kind of bond's median. The formation energy is from the elements' crystals and molecules, whose runs had their own cutoff and k-meshes, with no correction. The electrons' responses are plain r²SCAN's. The spectrum is of independent electrons on a finer mesh, with the empty bands raised by HSE06's shift. Tauc's line is fitted where α is 100,000 to 400,000 per cm. The index is at 1550 nm, from that spectrum alone. The index leaves out the defects' absorption, below the Tauc gap or under 0.25 eV in r²SCAN. A nearly gapless cell's index can be a fifth from the others'.", "check_against_measurements": {"summary": "Against measurements on chalcogenide films and glasses, this method's mean error, and its root-mean-square error in a change, were: density 3% low and 4% (32 cases, and 1 with no value); Young's modulus 14% low and 20% (32 cases); index 7% high and 11% (18 cases); dielectric constant κ 4% high and 24% (8 cases, and 2 with no value); Tauc gap 22% low and 29% (27 cases). Over amorphous materials of all sorts, they were 1% high and 2% for 50 bond lengths, and 1% high and 13% for 53 coordination numbers. Between like materials the Tauc gap did no better than predicting no change. There were too few cases to judge dielectric constant κ. No formation energy or thermal conductivity was compared.", "properties": {"density": {"bar": "met", "least_change_taken_as_resolved": "10%"}, "Young's modulus": {"bar": "missed, with an error in a change of 20%, against a bar of 13% and 44% for predicting no change", "least_change_taken_as_resolved": "22%"}, "refractive index": {"bar": "missed, with an error in a change of 11%, against a bar of 3.5% and 22% for predicting no change", "least_change_taken_as_resolved": "13%"}, "mean bond length": {"bar": "missed, with an error in a change of 2.7% among films, against a bar of 2% and 22% for predicting no change", "least_change_taken_as_resolved": "4%"}, "mean coordination number": {"bar": "missed, with an error in a change of 13% (15% among films), against a bar of 10% and 69% for predicting no change", "least_change_taken_as_resolved": "17%"}}, "failed": {"Tauc gap, between like materials": "an error in a change of 29%, against a bar of 9% and 24% for predicting no change"}}, "atoms_in_the_cell": {"Ge": 29, "Sb": 32, "Se": 15, "Te": 27}, "density_g_per_cm3": 5.615, "youngs_modulus_gpa": 29.515, "mean_coordination": 2.893, "mean_bond_length_angstrom": 2.714, "formation_energy_ev_per_atom": 0.026, "refractive_index": 4.888, "tauc_gap_ev": 0.484, "bulk_modulus_gpa": 20.669, "shear_modulus_gpa": 11.694, "hse06_gap_between_levels_at_gamma_ev": 0.594, "failures": ["It gave no response to a field. Its Born charges missed their sum rule by over 0.1 e an atom, as a stalled run's can, and it is left out."], "structure_from_the_learned_potential": {"cubic_cell_side_angstrom": 14.553, "positions_angstrom": {"Ge": [[7.505, 0.51, 2.126], [13.283, 13.119, 10.853], [8.14, 14.031, 12.696], [1.212, 11.799, 3.906], [10.339, 13.248, 4.553], [11.817, 1.623, 13.405], [8.224, 6.225, 8.431], [5.351, 5.018, 11.9], [0.173, 10.317, 14.3], [9.419, 1.953, 6.167], [4.998, 8.56, 6.865], [1.613, 13.37, 2.009], [4.625, 5.364, 14.268], [9.879, 9.069, 1.757], [11.679, 7.678, 6.807], [2.297, 7.498, 9.724], [7.641, 7.486, 13.619], [5.751, 9.238, 10.809], [13.992, 4.799, 9.217], [0.701, 1.487, 9.813], [12.16, 9.442, 0.651], [3.332, 14.384, 5.127], [5.076, 13.471, 11.415], [2.178, 14.05, 8.789], [4.623, 6.968, 10.445], [13.113, 14.158, 6.496], [7.76, 1.98, 4.296], [8.878, 6.832, 1.093], [8.547, 11.17, 1.19]], "Sb": [[7.878, 9.851, 12.376], [0.924, 4.768, 4.126], [3.062, 9.342, 1.864], [13.634, 7.23, 1.4], [1.714, 4.027, 12.423], [1.494, 9.767, 8.582], [5.314, 2.275, 11.456], [9.418, 3.105, 11.344], [10.053, 12.676, 14.051], [6.226, 10.412, 8.442], [12.522, 5.906, 13.631], [13.829, 0.126, 1.916], [8.401, 10.244, 5.787], [1.569, 2.89, 6.299], [10.716, 9.358, 4.275], [11.866, 6.209, 3.418], [7.122, 5.565, 2.78], [7.574, 2.054, 13.298], [2.102, 8.334, 13.558], [4.725, 1.357, 6.894], [6.352, 8.59, 4.56], [8.886, 0.338, 8.247], [3.606, 11.668, 8.907], [11.984, 11.764, 3.07], [6.153, 10.756, 0.024], [2.395, 8.568, 6.106], [2.128, 5.854, 0.614], [3.232, 11.735, 5.648], [10.581, 4.449, 6.137], [12.346, 9.303, 10.231], [4.978, 10.935, 3.459], [0.12, 2.788, 1.08]], "Se": [[13.131, 9.408, 7.693], [1.018, 0.581, 5.125], [6.044, 3.96, 0.999], [10.699, 0.748, 11.346], [7.423, 12.902, 10.703], [0.717, 9.682, 2.952], [10.959, 0.993, 4.526], [13.654, 11.936, 5.106], [13.524, 6.88, 5.291], [8.984, 3.752, 3.156], [7.642, 5.782, 11.899], [8.383, 5.796, 6.021], [5.439, 7.627, 0.023], [2.264, 3.161, 2.474], [2.117, 11.962, 0.149]], "Te": [[1.902, 14.177, 11.457], [11.339, 5.562, 8.782], [3.39, 6.744, 3.052], [3.391, 2.086, 13.685], [10.635, 12.578, 7.065], [10.347, 4.751, 0.38], [7.575, 2.912, 9.144], [10.938, 11.741, 10.439], [10.117, 0.385, 1.17], [0.44, 6.997, 11.474], [13.711, 2.987, 11.539], [14.55, 10.781, 11.484], [13.544, 2.815, 7.407], [12.987, 3.521, 3.316], [11.171, 8.308, 13.004], [5.466, 3.157, 4.863], [3.897, 10.919, 11.685], [14.437, 12.708, 8.339], [1.645, 6.176, 7.535], [2.571, 3.479, 9.745], [13.5, 14.102, 13.727], [7.96, 12.649, 3.423], [8.912, 8.898, 8.261], [5.791, 13.526, 14.089], [5.459, 6.22, 8.043], [6.675, 13.861, 6.772], [3.923, 14.489, 2.572]]}}, "structure_relaxed_by_dft": {"cubic_cell_side_angstrom": 14.65, "positions_angstrom": {"Ge": [[7.605, 0.533, 2.135], [13.28, 13.114, 10.949], [8.742, 14.278, 12.62], [1.137, 11.88, 3.925], [10.293, 13.369, 4.664], [11.975, 1.678, 13.497], [8.229, 6.236, 8.51], [5.414, 5.024, 12.016], [0.27, 10.272, 14.297], [9.357, 2.017, 6.214], [5.138, 8.65, 7.007], [1.64, 13.445, 2.002], [4.655, 5.374, 14.368], [9.995, 9.096, 1.808], [11.702, 7.636, 6.775], [2.331, 7.618, 9.767], [7.702, 7.518, 13.741], [5.802, 9.378, 10.955], [13.904, 4.78, 9.129], [0.912, 1.584, 9.78], [12.273, 9.651, 0.715], [3.325, 14.479, 5.135], [5.439, 13.672, 11.647], [2.162, 14.09, 8.676], [4.621, 7.088, 10.669], [13.076, 14.187, 6.483], [7.713, 2.038, 4.311], [8.941, 6.854, 1.11], [8.705, 11.264, 1.325]], "Sb": [[7.944, 9.895, 12.516], [0.905, 4.749, 4.095], [3.068, 9.411, 1.88], [13.746, 7.326, 1.318], [1.708, 3.904, 12.467], [1.544, 9.893, 8.579], [5.352, 2.221, 11.6], [9.337, 3.279, 11.661], [10.298, 12.747, 14.283], [6.437, 10.49, 8.58], [12.524, 6.065, 13.635], [13.887, 0.054, 1.898], [8.412, 10.358, 5.794], [1.433, 2.814, 6.255], [10.721, 9.429, 4.355], [11.991, 6.273, 3.323], [7.092, 5.612, 2.693], [7.574, 1.899, 13.539], [2.254, 8.342, 13.489], [4.635, 1.426, 6.945], [6.411, 8.603, 4.627], [8.818, 0.446, 8.37], [3.67, 11.759, 8.875], [11.929, 11.85, 3.181], [6.341, 10.826, 0.138], [2.554, 8.596, 6.198], [2.115, 5.916, 0.533], [3.231, 11.797, 5.644], [10.526, 4.506, 6.099], [12.616, 9.272, 10.334], [4.966, 10.907, 3.531], [14.642, 2.722, 1.062]], "Se": [[13.207, 9.278, 7.733], [0.976, 0.548, 5.051], [5.974, 3.899, 1.051], [10.696, 0.817, 11.446], [7.689, 13.017, 10.837], [0.754, 9.705, 3.049], [10.885, 1.023, 4.552], [13.672, 11.933, 5.184], [13.613, 6.91, 5.238], [8.948, 3.837, 3.188], [7.723, 5.876, 11.932], [8.291, 5.803, 6.099], [5.53, 7.594, 0.129], [2.177, 3.141, 2.371], [2.176, 11.952, 0.19]], "Te": [[1.946, 14.327, 11.345], [11.294, 5.493, 8.789], [3.324, 6.756, 3.0], [3.423, 2.016, 13.785], [10.656, 12.701, 7.179], [10.411, 4.772, 0.272], [7.653, 3.016, 9.336], [11.049, 11.645, 10.483], [10.321, 0.414, 1.237], [0.516, 7.012, 11.571], [13.721, 3.016, 11.403], [0.119, 10.87, 11.548], [13.474, 2.846, 7.304], [13.028, 3.55, 3.323], [11.233, 8.506, 13.126], [5.389, 3.19, 4.878], [4.048, 11.242, 11.698], [14.418, 12.843, 8.4], [1.724, 6.241, 7.576], [2.803, 3.589, 9.898], [13.63, 14.22, 13.753], [7.925, 12.795, 3.496], [8.927, 8.928, 8.275], [5.909, 13.551, 14.318], [5.489, 6.32, 8.244], [6.599, 14.008, 6.925], [3.992, 14.595, 2.589]]}}, "run_times": ["melt and quench on a learned NEP in LAMMPS, and an anneal on PET-MAD-S 1.6, 6 runs (97 to 103 atoms): 791 to 1,046 s each on 4 vCPUs (AMD EPYC, Intel Xeon).", "r²SCAN+rVV10 relaxation in VASP, 6 runs (97 to 103 atoms): 661 to 1,195 s each on 16 vCPUs (AMD EPYC, Intel Xeon).", "r²SCAN response to a field in VASP, 3 runs (97 to 103 atoms): 3,939 to 8,541 s each on 16 vCPUs (AMD EPYC, Intel Xeon).", "r²SCAN+rVV10 force constants in VASP, 2 runs (97 to 103 atoms): 574 to 665 s each on 16 vCPUs (AMD EPYC).", "r²SCAN+rVV10 elastic constants in VASP, 6 runs (97 to 103 atoms): 808 to 1,223 s each on 16 vCPUs (AMD EPYC, Intel Xeon).", "HSE06 levels in VASP, 4 runs (97 to 103 atoms): 179 to 268 s each on 16 vCPUs (AMD EPYC, Intel Xeon).", "r²SCAN optical spectrum in VASP, 4 runs (97 to 103 atoms): 460 to 752 s each on 16 vCPUs (AMD EPYC, Intel Xeon).", "r²SCAN response to a field in VASP, with no result: 116 s on 16 vCPUs (AMD EPYC)."]}